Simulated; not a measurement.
{"formula": "SrAg4Bi2", "space_group": "R-3m", "property": "relaxed structure and formation energy", "method": {"name": "r²SCAN", "program": "our DFT code", "known_error": "On compounds other than oxides and halides in our tests, it missed measured formation enthalpies by 0.06 eV per atom and volumes by 1.6% on average. Its competing phases and elements may have used any of our builds. Put on one zero, their energies agreed within 0.13 meV per atom in nine of ten, but about one magnetic run in fifty ended in another state."}, "notes": ["A learned potential took the relaxation's first steps, and DFT finished it. No distortion of lower symmetry was looked for, except any that an order of spins or orbitals brings, so the crystal may be unstable against one.", "The values with spin–orbit coupling rest on a further run, with no atom moved. All the others leave it out. In our tests on six compounds, our DFT code and VASP differed by 0.01 eV per atom on average in the coupling's effect on the formation energy.", "The hull is built from a list of measured and predicted phases of these elements, in the same method. Most of those were relaxed by a learned potential and then loosely by DFT, which in a few left the potential's cell as it was.", "In our tests the cohesive energies of 22 transition metals missed by 0.4 eV per atom on average, and a compound carries its elements' errors in proportion.", "Without spin–orbit coupling, which lowers free atoms of Tl, Pb, Bi and Po, the cohesive energy is too high.", "The states at the Fermi level are averaged over about 0.1 eV.", "A label such as Ag1 counts that element's sites, in the structure's order.", "The formation energy is relative to fcc Sr (ferromagnetic in r²SCAN, unlike the real metal; the moments lower that metal by about 8 meV per Sr atom), fcc Ag and rhombohedral Bi.", "Our list of phases has no other structure of this formula, so none was compared."], "caution": "Some of these results are doubtful; see the notes after them.", "values": {"formation_energy_eV_per_atom": -0.248, "energy_above_hull_meV_per_atom": 61, "cohesive_energy_eV_per_atom": 2.8, "band_gap_eV": 0.0, "states_at_fermi_level_per_eV_per_atom": 0.15, "unenhanced_sommerfeld_coefficient_mJ_per_K2_per_mol_of_atoms": 0.35, "density_g_per_cm3": 9.0, "volume_Å3_per_atom": 24.69, "magnetic_order": "none", "formation_energy_with_spin_orbit_eV_per_atom": -0.235, "band_gap_with_spin_orbit_eV": 0.0, "states_at_fermi_level_with_spin_orbit_per_eV_per_atom": 0.18, "dimensions_of_bonding": 3, "is_polar": false, "nearest_neighbours_Å": {"Ag–Bi": 2.91, "Sr–Bi": 3.41}, "neighbours": {"Sr": "6 Bi at 3.41 Å and 8 Ag (2 at 3.65 and 6 at 3.94 Å)", "Ag1": "4 Bi (1 at 2.92 and 3 at 3.26 Å), 6 Ag (3 at 2.93 and 3 at 3.05 Å) and 1 Sr at 3.65 Å [3 more Ag at 3.50 Å]", "Ag2": "3 Bi at 2.91 Å, 4 Ag (3 at 2.93 and 1 at 2.99 Å) and 3 Sr at 3.94 Å [3 more Ag at 3.50 Å]", "Bi": "7 Ag (3 at 2.91, 1 at 2.92 and 3 at 3.26 Å) and 3 Sr at 3.41 Å"}, "lowest_mixture_of_other_formulas": [{"formula": "SrAgBi", "space_group": "P6_3/mmc", "share_of_atoms": 0.429, "formation_energy_eV_per_atom": -0.72, "structure_is_from": "the Materials Project"}, {"formula": "Ag", "share_of_atoms": 0.429}, {"formula": "Bi", "share_of_atoms": 0.143}], "energy_above_that_mixture_meV_per_atom": 61}, "structure": {"cell": {"a": 4.836, "c": 25.594}, "sites": [["Sr", "3a", 0, 0, 0], ["Ag", "6c", 0, 0, 0.1425], ["Ag", "6c", 0, 0, 0.4417], ["Bi", "6c", 0, 0, 0.2568]], "relaxed_in": "r²SCAN", "before_relaxation": {"source": "a guess, made by putting other elements into another crystal's structure, and relaxing or resizing it with learned potentials", "space_group": "R-3m", "cell": {"a": 4.822, "c": 25.648}, "sites": [["Sr", "3a", 0, 0, 0], ["Ag", "6c", 0, 0, 0.1435], ["Ag", "6c", 0, 0, 0.4418], ["Bi", "6c", 0, 0, 0.2567]]}}, "notes_on_the_results": {"notes": ["In a separate calculation of its elastic constants at 0 K, a strain lowered the structure's energy, so it came out mechanically unstable. These values are for it undistorted.", "The relaxed crystal is itself among the listed phases, one built by analogy with a form of SrAg₄Sb₂.", "No lower state came from starting with parallel spins.", "Its electrons could fill whole bands, but these overlap the next by at least 0.72 eV."]}, "run_times": {"relaxation_and_ground_state": ["The learned potential PET-MAD, first guess at the structure, which DFT may not use (7 atoms): 14 s on 4 vCPUs (AMD EPYC).", "Our DFT code, r²SCAN single point, 5 runs (7 atoms): from 4 s (242 k-points, light settings) to 15 s (500 k-points) on 4 vCPUs (AMD EPYC), summing to 45 s.", "Our DFT code, r²SCAN relaxation (7 atoms, 256 k-points, 5 steps): 18 s on 4 vCPUs (AMD EPYC).", "Our DFT code, r²SCAN single point with band energies (7 atoms, 256 k-points, bands at 154 k-points): 26 s on 4 vCPUs (AMD EPYC).", "Our DFT code, r²SCAN single point with density of states (7 atoms, 108 k-points, 864-point k-mesh for the density of states): 16 s on 4 vCPUs (AMD EPYC).", "Our DFT code, r²SCAN+SOC single point with density of states (7 atoms, 108 k-points, 864-point k-mesh for the density of states): 15 s on 16 vCPUs (AMD EPYC).", "Together these used 12 vCPU-minutes."]}}